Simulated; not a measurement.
{"formula": "Ba3ZnB5O10(PO4)", "space_group": "Pmn2_1", "property": "relaxed structure and formation energy", "method": {"name": "r²SCAN", "program": "dft", "known_error": "On oxides and halides in our tests, it missed measured formation enthalpies by 0.07 eV per atom and volumes by 1% on average. Its competing phases and elements may have used any of our builds. Put on one zero, their energies agreed within 0.13 meV per atom in nine of ten, but about one magnetic run in fifty ended in another state."}, "notes": ["A learned potential took the relaxation's first steps, and DFT finished it. No distortion of lower symmetry was looked for, except any that an order of spins or orbitals brings, so the crystal may be unstable against one.", "The hull is built from a list of measured and predicted phases of these elements, in the same method. Most of those were relaxed by a learned potential and then loosely by DFT, which in a few left the potential's cell as it was.", "A label such as Ba1 counts that element's sites, in the structure's order.", "Our list of phases has no other structure of this formula, so none was compared.", "The gap in r²SCAN is typically 20 to 30% too narrow, by our tests."], "structure": {"cell": {"a": 10.372, "b": 7.083, "c": 8.222}, "sites": [["Ba", "2a", 0, 0.0286, 0], ["Ba", "4b", 0.2305, 0.4357, 0.2133], ["Zn", "2a", 0, 0.2406, 0.6081], ["B", "2a", 0, 0.5927, 0.4352], ["B", "4b", 0.1224, 0.8989, 0.4503], ["B", "4b", 0.2377, 0.0523, 0.7006], ["P", "2a", 0, 0.5663, 0.9362], ["O", "2a", 0, 0.3895, 0.0456], ["O", "2a", 0, 0.4025, 0.4178], ["O", "2a", 0, 0.5208, 0.7536], ["O", "2a", 0, 0.9708, 0.5102], ["O", "4b", 0.1157, 0.689, 0.4334], ["O", "4b", 0.1231, 0.6812, 0.9762], ["O", "4b", 0.1538, 0.1898, 0.7386], ["O", "4b", 0.1538, 0.9878, 0.2929], ["O", "4b", 0.2276, 0.9303, 0.5688]], "relaxed_in": "r²SCAN", "before_relaxation": {"source": "a calculated one from the Materials Project", "space_group": "Pmn2_1", "cell": {"a": 10.491, "b": 7.183, "c": 8.323}, "sites": [["Ba", "2a", 0, 0.027, 0], ["Ba", "4b", 0.2304, 0.4367, 0.2133], ["Zn", "2a", 0, 0.2405, 0.6064], ["B", "2a", 0, 0.5944, 0.4356], ["B", "4b", 0.1225, 0.8985, 0.4493], ["B", "4b", 0.2367, 0.0521, 0.6997], ["P", "2a", 0, 0.5646, 0.9357], ["O", "2a", 0, 0.3886, 0.0449], ["O", "2a", 0, 0.4055, 0.4179], ["O", "2a", 0, 0.5199, 0.7537], ["O", "2a", 0, 0.9711, 0.5063], ["O", "4b", 0.1154, 0.6898, 0.4336], ["O", "4b", 0.1228, 0.6792, 0.9754], ["O", "4b", 0.1533, 0.1889, 0.7372], ["O", "4b", 0.1552, 0.986, 0.2923], ["O", "4b", 0.2266, 0.9296, 0.5691]]}}, "values": {"formation_energy_eV_per_atom": -2.829, "energy_above_hull_meV_per_atom": 0, "cohesive_energy_eV_per_atom": 6.23, "band_gap_eV": 5.57, "gap_is_direct": true, "least_direct_gap_eV": 5.57, "density_g_per_cm3": 4.32, "volume_Å3_per_atom": 12.58, "magnetic_order": "none", "dimensions_of_bonding": 3, "is_polar": true, "nearest_neighbours_Å": {"B–O": 1.34, "P–O": 1.54, "Zn–O": 1.94, "Ba–O": 2.58}, "neighbours": {"Ba1": "9 O at 2.58 to 2.91 Å", "Ba2": "10 O (9 at 2.77 to 2.94 and 1 at 3.34 Å) [1 more O at 3.88 Å]", "Zn": "5 O at 1.94 to 2.32 Å [ZnO₅ trigonal bipyramid]", "B1 and B3": "3 O at 1.34 to 1.39 Å", "B2": "4 O (1 at 1.45, 2 at 1.48 and 1 at 1.49 Å)", "P": "4 O (2 at 1.54 and 2 at 1.55 Å)", "O1 and O6": "1 P at 1.54 to 1.55 Å and 3 Ba at 2.58 to 2.84 Å", "O2 and O7": "1 B at 1.34 to 1.35 Å, 1 Zn at 1.94 to 1.96 Å (B–O–Zn 120 to 122°) and 2 Ba at 2.91 to 2.93 Å", "O3": "1 P at 1.54 Å, 1 Zn at 2.32 Å (P–O–Zn 133°) and 2 Ba at 2.83 Å", "O4": "2 B at 1.45 Å (122° apart) and 1 Zn at 2.07 Å", "O5 and O9": "2 B at 1.38 to 1.49 Å (122 to 131° apart) and 2 Ba at 2.81 to 2.94 Å", "O8": "2 B at 1.39 and 1.48 Å (125° apart) and 2 Ba at 2.90 and 3.34 Å"}, "shortest_distances_of_other_pairs_Å": {"Ba–B": 3.21, "Ba–P": 3.32, "Ba–Zn": 3.56}, "lowest_mixture_of_other_formulas": [{"formula": "Ba2Zn2B6O13", "space_group": "P-1", "share_of_atoms": 0.479, "formation_energy_eV_per_atom": -2.634}, {"formula": "Ba3(PO4)2", "space_group": "R-3m", "share_of_atoms": 0.271, "formation_energy_eV_per_atom": -3.151, "structure_is_from": "the Materials Project"}, {"formula": "BaB4O7", "space_group": "Pnma", "share_of_atoms": 0.25, "formation_energy_eV_per_atom": -2.807, "structure_is_from": "the Materials Project"}], "energy_above_that_mixture_meV_per_atom": -12}, "notes_on_the_results": {"notes": ["Through its 9 O, Ba1 shares faces with 2 Ba, edges with 1 Zn, 2 B and 1 P, and corners with 6 Ba, 6 B and 1 P. Through its 10 O, Ba2 shares a face with 1 Ba, edges with 3 Ba, 1 Zn, 3 B and 2 P, and corners with 4 Ba, 1 Zn and 4 B. Through its 5 O, Zn shares edges with 3 Ba, and corners with 2 Ba, 5 B and 1 P. Through their 3 O, B1 and B3 each share edges with 2 Ba, and corners with 2 Ba, 1 Zn and 2 B (B–O–B 122 to 131°). Through its 4 O, B2 shares an edge with 1 Ba, and corners with 4 Ba, 1 Zn and 4 B (B–O–B 122 to 131°). Through its 4 O, P shares edges with 5 Ba, and corners with 1 Ba and 1 Zn.", "The formation energy is relative to bcc Ba, hcp Zn, α-rhombohedral B, black P (measured enthalpies usually start from red P or else from white P, which lies higher) and O₂ molecules.", "The relaxed crystal is itself among the listed phases, one from the Materials Project, and the Materials Project or the COD lists a sample in its space group.", "No moments survive from a start with parallel spins.", "The band gap is direct, at Γ. The valence bands are as high at the zone-boundary point k = (0.5, 0, 0.5), to within 0.01 eV. Here k is in the reciprocal axes of the conventional cell."]}, "run_times": {"relaxation_and_ground_state": ["The learned potential PET-MAD, first guess at the structure, which DFT may not use (48 atoms): 13 s on 4 vCPUs (AMD EPYC).", "r²SCAN single point, 2 runs (48 atoms): 33 s (72 k-points) and 34 s (24 k-points, spin-polarised) on 16 vCPUs (AMD EPYC).", "r²SCAN relaxation (48 atoms, 24 k-points, 5 steps): 35 s on 16 vCPUs (AMD EPYC).", "r²SCAN single point with band energies, 2 runs (48 atoms, 24 k-points): 31 s (bands at 22 k-points) and 48 s (bands at 43 k-points) on 16 vCPUs (AMD EPYC).", "Together these used 49 vCPU-minutes."]}}